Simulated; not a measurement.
{"formula": "AgTeSe3", "space_group": "C2/m", "property": "electric field gradients and quadrupole couplings", "method": {"name": "r²SCAN+rVV10", "program": "dft", "known_error": "In our tests on 74 crystals, 83 quadrupole couplings of various elements lay typically 10% from the measured ones, and within 25% four times in five, though small ones can be far off."}, "notes": ["The gradients are for atoms at rest. Vzz is the tensor's principal value of largest size. A site's number counts its element's sites in the structure's order.", "Spin–orbit coupling is left out, which can move the gradients at and beside Te. In our tests it moved some heavy elements' by next to nothing, and Bi's in Bi₂Se₃ by over half."], "caution": "Some of these results are doubtful; see the notes after them.", "structure": {"cell": {"a": 19.036, "b": 4.69, "c": 6.425, "beta": 82.03}, "sites": [["Ag", "4i", 0.0381, 0, 0.2796], ["Te", "4i", 0.3448, 0, 0.2134], ["Se", "4i", 0.0897, 0, 0.8553], ["Se", "4i", 0.3029, 0, 0.8383], ["Se", "4i", 0.4127, 0, 0.6183]], "relaxed_in": "r²SCAN+rVV10", "starting_structure": "a calculated one from the Alexandria database"}, "values": {"sites": {"Ag": {"Vzz_1e21_V_per_m2": 4.45, "asymmetry": 0.64, "Vzz_axis": "at 90° to its shortest bond (to Se)"}, "Te": {"Vzz_1e21_V_per_m2": -64.8, "asymmetry": 0.01}, "Se1": {"Vzz_1e21_V_per_m2": 42.0, "asymmetry": 0.74}, "Se2": {"Vzz_1e21_V_per_m2": -50.9, "asymmetry": 0.67}, "Se3": {"Vzz_1e21_V_per_m2": 43.1, "asymmetry": 0.04}}}, "ground_state": {"method": "r²SCAN+rVV10", "program": "dft", "energy_above_hull_meV_per_atom": 93, "magnetic_order": "none"}, "notes_on_the_results": {"notes": ["By Löwdin's projections, Ag's d orbitals hold 9.87 electrons, and dxy + dx²−y² − (dxz + dyz)/2 − dz² is 0.00, with z along the axis of Vzz. These counts move charge from anions to cations, so they compare only between sites with like neighbours, and to about 0.03 electron. A positive imbalance makes Vzz more positive, but uneven p orbitals, which aren't counted, often outweigh it.", "At Te, Se1, Se2 and Se3, a coarser mesh of k-points may change the gradient by up to a quarter, or by 0.04 × 10²¹ V/m² where it is small.", "The remaining notes are on the crystal's structure and ground state.", "The crystal's relaxation moved far from the starting structure."]}, "run_times": {"this_property": ["r²SCAN+rVV10 single point with electric field gradients, 2 runs (10 atoms): 28 s (750 k-points) and 66 s (1,568 k-points) on 16 vCPUs (Intel Xeon).", "r²SCAN+rVV10 single point (10 atoms, 360 k-points): 41 s on 16 vCPUs (Intel Xeon).", "Together these used 36 vCPU-minutes."]}}